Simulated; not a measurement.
{"material": "amorphous SiO₂/largely crystalline HfO₂ with an oxide layer of 50% Be and 50% Mg, at 10.9×10¹⁴ cations/cm²", "family": "thinner and thicker dipole layers between amorphous silica and largely crystalline hafnia", "design": {"dopant": "Be", "codopant": "Mg", "share": 50, "cations": 12}, "added_cations_1e14_per_cm2": {"Be": 5.44, "Mg": 5.44}, "method": "Learned potentials made this structure. NEP89 quenched the two films, and PET-MAD relaxed them, and then, with every mass set to 25 u, melted the middle of the stack at 5000 K, held it at 3200 K for 4.5 ps, cooled it to 1400 K in 9 ps and then to 100 K, and relaxed it. r²SCAN at 500 eV (PAW, Γ point, dipole correction) then relaxed it for up to 12 steps, towards 0.12 eV/Å. Atoms tagged 0 stayed where the potentials put them, and those tagged 2 moved as one body. The undoped stacks' and crystalline oxides' values were calculated beforehand in the DFT code, with the same PAW files. A threshold shift is the vacuum step of a blank, which is the same stack with a layer of HfO₂, less this stack's. The blank's layer has as many cations as this one. What HSE06 adds to the blank is taken from a blank with eight. No cell was tested for whether bonds still join the silica to the hafnia.", "check_against_measurements": "At this dose the method failed its check. With La, Al and Y, mean shifts from the blank were 0.37 V off, where predicting no shift gives 0.29, though the three came out in the measured order. From the stack with no layer, which wasn't the check's zero, they were 0.20 V off. The measured values were interpolated or scaled from other doses, and the other elements and quantities are unchecked at this one. No measured shift was compared for Be. Measured with Mg alone, in other stacks: −0.2 V (Ritzenthaler et al., ICICDT 2015) and −0.5 V (Sato et al., VLSI Symposium 2008), both at unknown doses.", "limits": "There is no silicon channel, gate metal or fixed charge, and the layer was put at the interface by hand. The potentials have no explicit long-range electrostatics. PET-MAD's energies favour large dipoles more than r²SCAN's do, so it probably exaggerates differences between layers. The slab's free faces can set its gap. The melt's height is fixed by an assumed volume for each oxide, which the added thickness mostly repeats.", "note": "This is one small glass. Its step scatters from glass to glass by 0.6 to 1.2 V, depending on the layer, so only the mean of many is a prediction. A state's shares are as the DFT code divides it among the atoms, and another division would give other shares.", "zero_of_the_shifts": "The blank only adds HfO₂ to HfO₂, which should shift nothing, yet its vacuum step lies 0.41 ± 0.05 V from that of the stack with no layer, for an unknown cause. So the zero of these shifts is unsure by about that much, and those from the blank were mostly more negative than the measured ones. This layer's mean shift is negative from the blank and positive from the stack with no layer, so the calculation doesn't show which way it moves a threshold.", "threshold_shift_of_all_cells_V": {"mean": -0.399, "standard_error": 0.084, "cells": 128, "mean_from_the_stack_with_no_layer": 0.011}, "r2SCAN": {"vacuum_step_hafnia_less_silica_eV": -1.757, "slab_gap_eV": 3.9, "highest_filled_state_shares": {"O": 0.94, "Si": 0.04, "Hf": 0.0, "Mg": 0.01, "Be": 0.0}, "lowest_empty_state_shares": {"O": 0.38, "Si": 0.0, "Hf": 0.62, "Mg": 0.0, "Be": 0.0}, "threshold_shift_V": 0.745, "largest_force_left_eV_per_angstrom": 0.063, "dopants": {"Be": {"effective_coordination_number": 3.61, "oxygen_bond_angstrom": 1.631, "share_of_its_oxygens_on_Si": 0.53, "share_of_its_oxygens_on_Hf": 0.47}, "Mg": {"effective_coordination_number": 4.32, "oxygen_bond_angstrom": 2.05, "share_of_its_oxygens_on_Si": 0.82, "share_of_its_oxygens_on_Hf": 0.41}}, "Si_O_Si_bridges": 36, "oxygens_on_one_Si": 25, "O_O_bonds": 0}, "structure_from_the_learned_potentials": {"cell_angstrom": [10.5, 10.5, 28.0], "elements": "O O Si O O O O O O Si Si O Si Si Si O O O Si O O O Si O O O Si Si O O Si O O O Si O Si O O Si O O O O O Si O Si O Si Si O O Si Si Si O O O O O Si O O O O Si Si O O O O Hf O O Hf Hf O O Hf O O O Hf O O O O O O O O O Hf O O O Hf Hf O O Hf O Hf O O Hf O Hf O Hf O O O Hf O Hf Hf O O O O O Hf Hf O Hf Hf Hf Hf O O O O O O Hf O O O O Hf O O O Mg Mg Be O Be O O Mg O O O O Mg O Mg Be O O Be Be O Mg Be", "tags": "011110111000001011111011111000010110111000100010011000110110111011010101211221211111222112112222112221111222212121111222221121121111112211222222111111111111111111111111", "positions_angstrom": [[4.499, 5.243, 7.9], [2.244, 2.568, 9.212], [6.336, 0.684, 15.044], [6.039, 7.375, 13.248], [1.847, 0.15, 11.714], [5.368, 9.921, 7.73], [7.634, 4.544, 12.926], [0.247, 2.054, 12.657], [9.068, 4.525, 15.499], [0.792, 3.009, 8.551], [7.914, 2.068, 6.276], [8.447, 5.785, 8.41], [2.76, 0.124, 5.536], [0.438, 2.083, 5.766], [7.575, 6.059, 9.745], [2.792, 8.955, 5.123], [9.332, 6.72, 13.301], [8.159, 8.762, 12.014], [7.999, 5.576, 16.101], [6.911, 7.508, 10.037], [9.538, 0.324, 11.254], [0.823, 3.657, 5.381], [1.886, 9.842, 10.306], [6.424, 1.794, 12.172], [5.614, 9.944, 11.493], [6.13, 1.189, 9.686], [3.126, 2.927, 10.496], [3.788, 9.513, 7.924], [1.086, 4.467, 7.832], [6.609, 2.054, 5.271], [2.963, 7.455, 5.954], [0.769, 0.014, 9.29], [4.731, 3.863, 5.646], [2.218, 1.028, 14.166], [4.775, 5.408, 9.526], [4.02, 1.155, 5.118], [2.603, 7.38, 14.28], [2.522, 8.62, 13.251], [0.696, 8.652, 10.748], [8.201, 5.135, 6.953], [9.337, 1.757, 5.523], [6.716, 5.608, 6.384], [8.817, 9.091, 9.402], [8.079, 3.522, 6.981], [2.84, 0.066, 7.155], [6.01, 0.874, 8.146], [10.258, 4.524, 12.358], [5.057, 2.26, 5.804], [9.622, 5.495, 6.183], [0.402, 3.264, 11.574], [5.429, 1.004, 11.155], [3.342, 8.028, 7.431], [1.396, 0.926, 5.076], [5.08, 5.308, 6.371], [3.627, 1.813, 14.445], [8.843, 5.385, 12.406], [7.493, 1.018, 7.467], [3.937, 1.643, 11.034], [4.806, 0.684, 14.478], [1.676, 6.366, 5.97], [4.118, 4.128, 10.275], [5.506, 6.466, 14.571], [10.427, 3.111, 9.986], [4.261, 6.503, 5.573], [3.278, 9.579, 9.526], [8.705, 5.909, 10.889], [0.707, 5.04, 6.32], [10.025, 9.803, 10.085], [0.707, 1.94, 7.348], [2.038, 3.582, 11.613], [5.08, 1.998, 7.417], [6.362, 5.018, 9.731], [9.168, 4.673, 21.385], [8.553, 6.632, 17.194], [9.192, 8.851, 15.466], [3.916, 2.086, 22.49], [7.416, 2.087, 22.492], [9.998, 1.244, 15.014], [5.666, 6.035, 22.866], [1.845, 8.866, 17.442], [2.078, 10.156, 19.269], [7.291, 10.278, 14.084], [10.5, 7.966, 17.899], [7.896, 8.202, 13.878], [0.412, 8.809, 21.109], [9.169, 3.231, 22.914], [3.916, 8.808, 21.106], [4.043, 3.053, 13.488], [5.679, 4.817, 19.312], [3.92, 6.087, 20.907], [7.68, 8.897, 17.846], [5.566, 7.194, 18.557], [7.411, 8.807, 21.108], [9.161, 9.921, 21.392], [7.414, 6.089, 20.907], [9.162, 0.787, 22.865], [3.601, 2.502, 15.956], [0.461, 6.144, 18.661], [5.664, 9.925, 21.395], [7.421, 3.558, 21.099], [2.165, 3.228, 22.908], [0.542, 0.992, 18.703], [6.36, 0.045, 16.534], [5.368, 3.502, 16.628], [0.903, 5.302, 16.888], [0.417, 6.089, 20.906], [5.669, 4.675, 21.384], [5.665, 0.79, 22.871], [0.413, 7.332, 22.495], [7.055, 4.692, 17.122], [3.915, 7.333, 22.495], [5.636, 10.095, 19.234], [9.16, 8.477, 22.92], [3.794, 9.781, 17.388], [9.144, 2.561, 16.172], [2.416, 7.304, 18.649], [7.277, 5.965, 18.842], [0.415, 2.085, 22.489], [2.164, 6.033, 22.862], [3.919, 3.557, 21.097], [2.165, 0.786, 22.862], [0.412, 0.838, 20.906], [2.268, 7.896, 15.763], [7.491, 0.298, 18.607], [7.411, 7.332, 22.496], [3.826, 4.706, 17.213], [1.998, 3.569, 17.004], [2.164, 9.92, 21.39], [5.584, 8.779, 17.289], [3.867, 5.936, 18.833], [5.244, 7.586, 15.788], [9.173, 5.199, 19.265], [2.372, 2.108, 18.451], [0.262, 9.851, 13.49], [3.922, 0.838, 20.908], [2.164, 8.476, 22.918], [3.931, 0.828, 18.756], [2.096, 4.822, 19.225], [7.412, 0.838, 20.909], [0.417, 3.558, 21.095], [5.662, 8.48, 22.924], [2.168, 4.672, 21.384], [9.165, 6.035, 22.864], [5.667, 3.233, 22.91], [5.268, 2.147, 18.095], [5.377, 7.976, 11.326], [0.461, 7.923, 12.652], [0.222, 0.506, 12.269], [1.458, 6.314, 13.733], [9.036, 8.266, 17.06], [8.125, 1.854, 17.623], [0.138, 2.691, 17.496], [0.322, 5.245, 14.909], [9.314, 10.445, 19.295], [4.322, 6.719, 10.286], [3.855, 6.332, 14.055], [1.264, 3.444, 14.953], [2.81, 4.604, 13.342], [6.749, 2.299, 15.218], [7.676, 0.216, 12.152], [7.97, 8.477, 10.492], [0.693, 10.449, 17.059], [5.569, 4.82, 14.915], [10.04, 10.11, 14.894], [1.949, 10.109, 13.272], [7.309, 6.524, 15.025], [6.173, 3.385, 13.369], [0.841, 2.0, 14.236]]}, "structure_after_r2SCAN": {"cell_angstrom": [10.5, 10.5, 28.0], "elements": "O O Si O O O O O O Si Si O Si Si Si O O O Si O O O Si O O O Si Si O O Si O O O Si O Si O O Si O O O O O Si O Si O Si Si O O Si Si Si O O O O O Si O O O O Si Si O O O O Hf O O Hf Hf O O Hf O O O Hf O O O O O O O O O Hf O O O Hf Hf O O Hf O Hf O O Hf O Hf O Hf O O O Hf O Hf Hf O O O O O Hf Hf O Hf Hf Hf Hf O O O O O O Hf O O O O Hf O O O Mg Mg Be O Be O O Mg O O O O Mg O Mg Be O O Be Be O Mg Be", "tags": "011110111000001011111011111000010110111000100010011000110110111011010101211221211111222112112222112221111222212121111222221121121111112211222222111111111111111111111111", "positions_angstrom": [[4.499, 5.243, 7.9], [2.238, 2.516, 9.186], [6.397, 0.6, 14.856], [6.128, 7.324, 13.081], [1.811, 0.113, 11.567], [5.368, 9.921, 7.73], [7.666, 4.487, 12.821], [0.25, 1.959, 12.562], [9.172, 4.431, 15.242], [0.792, 3.009, 8.551], [7.914, 2.068, 6.276], [8.447, 5.785, 8.41], [2.76, 0.124, 5.536], [0.438, 2.083, 5.766], [7.562, 6.001, 9.731], [2.792, 8.955, 5.123], [9.401, 6.66, 13.208], [8.236, 8.701, 11.863], [8.114, 5.474, 15.857], [6.88, 7.445, 9.982], [9.562, 0.264, 11.095], [0.823, 3.657, 5.381], [1.854, 9.778, 10.185], [6.444, 1.722, 12.128], [5.658, 9.879, 11.406], [6.155, 1.191, 9.676], [3.14, 2.836, 10.458], [3.788, 9.513, 7.924], [1.086, 4.467, 7.832], [6.609, 2.054, 5.271], [2.963, 7.455, 5.954], [0.764, -0.088, 9.126], [4.731, 3.863, 5.646], [2.281, 0.923, 14.0], [4.777, 5.332, 9.522], [4.02, 1.155, 5.118], [2.705, 7.304, 14.023], [2.604, 8.555, 13.01], [0.683, 8.579, 10.603], [8.201, 5.135, 6.953], [9.337, 1.757, 5.523], [6.716, 5.608, 6.384], [8.782, 9.03, 9.251], [8.079, 3.522, 6.981], [2.84, 0.066, 7.155], [6.01, 0.874, 8.146], [10.294, 4.453, 12.336], [5.057, 2.26, 5.804], [9.622, 5.495, 6.183], [0.419, 3.198, 11.533], [5.44, 0.942, 11.121], [3.342, 8.028, 7.431], [1.396, 0.926, 5.076], [5.08, 5.308, 6.371], [3.691, 1.699, 14.294], [8.886, 5.326, 12.334], [7.493, 1.018, 7.467], [3.936, 1.542, 10.991], [4.862, 0.556, 14.31], [1.676, 6.366, 5.97], [4.151, 4.025, 10.257], [5.592, 6.386, 14.377], [10.415, 3.087, 9.963], [4.261, 6.503, 5.573], [3.296, 9.535, 9.513], [8.734, 5.867, 10.833], [0.707, 5.04, 6.32], [10.011, 9.719, 9.925], [0.707, 1.94, 7.348], [2.054, 3.5, 11.567], [5.08, 1.998, 7.417], [6.366, 4.943, 9.729], [9.284, 4.544, 21.116], [8.705, 6.501, 16.956], [9.266, 8.77, 15.315], [4.032, 1.957, 22.222], [7.532, 1.958, 22.224], [10.064, 1.147, 14.884], [5.781, 5.906, 22.597], [1.955, 8.744, 17.197], [2.182, 10.016, 19.013], [7.38, 10.22, 13.912], [10.606, 7.868, 17.68], [7.964, 8.156, 13.72], [0.528, 8.681, 20.84], [9.285, 3.102, 22.646], [4.032, 8.68, 20.838], [4.104, 2.961, 13.37], [5.804, 4.693, 19.032], [4.036, 5.958, 20.638], [7.762, 8.726, 17.647], [5.656, 7.076, 18.325], [7.526, 8.679, 20.839], [9.277, 9.793, 21.124], [7.53, 5.96, 20.638], [9.278, 0.658, 22.596], [3.693, 2.343, 15.82], [0.553, 6.029, 18.398], [5.78, 9.796, 21.127], [7.537, 3.43, 20.83], [2.281, 3.099, 22.64], [0.646, 0.854, 18.45], [6.474, -0.077, 16.334], [5.483, 3.399, 16.457], [1.004, 5.199, 16.641], [0.532, 5.96, 20.637], [5.785, 4.546, 21.115], [5.781, 0.661, 22.603], [0.529, 7.203, 22.227], [7.188, 4.58, 16.882], [4.031, 7.204, 22.226], [5.733, 9.967, 18.988], [9.276, 8.348, 22.651], [3.89, 9.679, 17.138], [9.253, 2.499, 16.0], [2.524, 7.175, 18.383], [7.389, 5.883, 18.581], [0.53, 1.957, 22.22], [2.28, 5.904, 22.593], [4.035, 3.428, 20.828], [2.28, 0.658, 22.594], [0.528, 0.709, 20.637], [2.365, 7.795, 15.51], [7.593, 0.169, 18.36], [7.527, 7.204, 22.228], [3.92, 4.597, 16.969], [2.102, 3.462, 16.826], [2.28, 9.791, 21.122], [5.663, 8.671, 17.076], [3.976, 5.824, 18.571], [5.283, 7.492, 15.586], [9.279, 5.07, 19.016], [2.467, 1.981, 18.252], [0.315, 9.755, 13.351], [4.038, 0.709, 20.639], [2.28, 8.347, 22.649], [4.032, 0.719, 18.497], [2.199, 4.689, 18.957], [7.528, 0.71, 20.64], [0.532, 3.429, 20.826], [5.777, 8.351, 22.656], [2.284, 4.543, 21.115], [9.281, 5.906, 22.595], [5.783, 3.104, 22.641], [5.4, 2.027, 17.903], [5.346, 7.93, 11.256], [0.504, 7.828, 12.486], [0.231, 0.419, 12.133], [1.565, 6.224, 13.498], [9.137, 8.148, 16.852], [8.228, 1.74, 17.409], [0.234, 2.589, 17.327], [0.433, 5.122, 14.66], [9.422, 10.304, 19.029], [4.29, 6.61, 10.315], [3.961, 6.263, 13.8], [1.339, 3.309, 14.803], [2.955, 4.554, 13.132], [6.763, 2.216, 15.055], [7.728, 0.166, 11.985], [7.957, 8.422, 10.362], [0.812, 10.333, 16.792], [5.631, 4.747, 14.734], [10.134, 10.018, 14.778], [1.984, 10.03, 13.098], [7.365, 6.464, 14.862], [6.208, 3.333, 13.245], [0.912, 1.89, 14.1]]}, "run_times": ["melt and quench of 2 cells with the learned potential PET-MAD, 64 runs (168 atoms): 2,767 to 6,503 s each on 4 vCPUs (AMD EPYC, Intel Xeon).", "r²SCAN relaxation, 128 runs (168 atoms): 121 to 727 s each on 16 vCPUs (AMD EPYC, Intel Xeon).", "HSE06 single point, 4 runs (168 atoms): 395 to 955 s each on 16 vCPUs (AMD EPYC, Intel Xeon)."]}